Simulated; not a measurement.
{"material": "amorphous Ta₇₅La₂₅ oxide", "nominal_atomic_percent": {"La": 7.69, "O": 69.23, "Ta": 23.08}, "how_its_cells_were_made": "The learned potential PET-MAD-S 1.6 cooled 6 melts of about 104 atoms (starting temperature 3900 to 4400 K) at 86 to 96 K/ps, with its pressure corrected to DFT's, to 45% of their starting temperature, and then to 300 K in a few ps. VASP, in r²SCAN+rVV10 without spin, then relaxed each glass's atoms and volume at 0 K. Springs kept the hot anions from pairing. So fast a quench leaves more disorder than a real glass has, and the composition may really crystallise or unmix.", "cells": 6, "density": {"method": "The volume that VASP's r²SCAN+rVV10 gave after the learned potential's quench.", "known_error": "It was 4% from the measured density (root mean square) in 45 oxide glasses and dense films.", "g_per_cm3": 7.59}, "thermal_conductivity": {"method": "Calculated by the harmonic theory of Allen and Feldman, in r²SCAN+rVV10 without spin, by our plane-wave PAW DFT code. That relaxed each cell's atoms again at its volume, to 0.003 eV/Å, and found its force constants by perturbation theory, at 500 eV and Γ. They were interpolated to 4×4×4 wavevectors, with the long-ranged forces of the Born charges. A mode's diffusivity sums its couplings to the others by the heat flux, and we gave that sum's delta function a Gaussian's standard deviation of 1 meV, which is four spacings of the lower half of the modes. The modes have Bose–Einstein statistics, and the structure is frozen at every temperature. Anharmonicity, the long free paths of sound waves, any electrons' heat and a film's interfaces are left out.", "known_error": "It usually reads low, and it failed its check on films. For about 55 bulk oxide glasses at room temperature, it gave a median 0.8 of the measured value, and 0.65 to 1.1 for eight in ten. About a quarter of those were measured as diffusivities, which we multiplied by our own heat capacities. For 19 oxide and nitride films the median was 0.8 too, but that range was 0.5 to 1.6, and it predicted the changes between one laboratory's films no better than assuming none. In–Zn and In–Ga–Zn oxides read 0.45 to 0.75, and no oxide of Hf or Zr could be checked. Other temperatures are nearly unchecked, and the cold values can be much lower still, as Si₃N₄'s was at 100 K.", "numerical_tests": "In tests on three to fourteen oxide cells each, other k-points, a higher cutoff or HSE06 moved the value at 300 K by under 2%. Twice the atoms moved Al₂O₃'s by 2%, and SiO₂'s by −1 ± 8%. VASP's force constants, with our own sum, agreed within 3% in two cells.", "cautions": ["Some of these results are doubtful; see the notes after them."], "at_300_k_w_per_m_k": 0.689, "its_standard_error_over_the_cells": 0.01, "by_cell_at_300_k_w_per_m_k": {"1": 0.71, "2": 0.692, "3": 0.708, "4": 0.652, "5": 0.726, "6": 0.648}, "thermal_diffusivity_at_300_k_mm2_per_s": 0.307, "by_temperature_w_per_m_k": {"100 K": 0.365, "150 K": 0.487, "200 K": 0.577, "250 K": 0.642, "300 K": 0.689, "400 K": 0.75, "500 K": 0.785, "600 K": 0.807}, "notes_on_the_results": {"cautions": ["In cells 4 and 5, some interpolated modes away from Γ are imaginary, and are left out."]}}, "minimum_thermal_conductivity": {"method": "Cahill and Pohl's formula, for comparison, with the speeds of sound from Voigt's averages of VASP's r²SCAN+rVV10 elastic constants. For those a learned potential proposed how the ions follow a strain.", "known_error": "For about 75 oxides and nitrides, the value at 300 K was a median 1.0 times the measured one, and 0.7 to 1.6 for eight in ten. Such cells' Young's moduli average about a fifth under the measured ones, so the speeds are probably a tenth low.", "longitudinal_and_transverse_speeds_km_per_s": [4.17, 2.14], "at_300_k_w_per_m_k": 0.76, "at_high_temperature_w_per_m_k": 0.81}, "thermodynamics": {"method": "Our harmonic sums over the same r²SCAN+rVV10 modes of our DFT code, at constant volume.", "known_error": "They weren't checked against measurements. They leave out anharmonicity, expansion, the glass transition and the configurational entropy.", "heat_capacity_j_per_g_k": {"100 K": 0.133, "150 K": 0.192, "200 K": 0.237, "250 K": 0.271, "300 K": 0.296, "400 K": 0.329, "500 K": 0.348, "600 K": 0.36}, "vibrational_entropy_at_300_k_j_per_k_and_mole_of_atoms": 21.3, "zero_point_energy_mev_per_atom": 68.1}, "vibrations": {"method": "Our sums over the same harmonic r²SCAN+rVV10 modes and Allen–Feldman diffusivities of our DFT code, with the cells pooled. A participation ratio is 1 where all atoms share a mode's energy equally.", "known_error": "They weren't checked against measurements. In four cells of various glasses, VASP's wavenumbers agreed within about 5 cm⁻¹ (root mean square). So small a cell describes the lowest band poorly, and overstates a localised mode's participation ratio.", "columns": ["per cent of the modes", "their mean diffusivity in mm²/s", "per cent of the conductivity at 300 K", "their mean participation ratio at Γ", "per cent of the infrared intensity at Γ, by the Born charges of every cell"], "by_wavenumber_per_cm": {"0 to 50": [2.9, 0.669, 8.3, 0.21, 0.2], "50 to 100": [9.3, 0.433, 17.1, 0.25, 0.9], "100 to 150": [10.0, 0.344, 14.4, 0.29, 2.3], "150 to 200": [9.2, 0.274, 10.3, 0.36, 3.9], "200 to 250": [8.4, 0.248, 8.2, 0.38, 6.3], "250 to 300": [7.4, 0.286, 7.9, 0.36, 9.7], "300 to 350": [7.2, 0.294, 7.5, 0.35, 9.4], "350 to 400": [6.8, 0.28, 6.3, 0.33, 7.4], "400 to 450": [6.1, 0.25, 4.7, 0.29, 7.1], "450 to 500": [5.2, 0.209, 3.1, 0.22, 5.7], "500 to 550": [4.1, 0.21, 2.3, 0.2, 7.7], "550 to 600": [3.8, 0.231, 2.1, 0.17, 9.8], "600 to 650": [4.3, 0.262, 2.4, 0.2, 8.3], "650 to 700": [4.0, 0.239, 1.9, 0.2, 9.2], "700 to 750": [2.6, 0.265, 1.2, 0.18, 5.1], "750 to 800": [1.9, 0.35, 1.0, 0.2, 2.3], "800 to 850": [2.3, 0.231, 0.7, 0.19, 1.7], "850 to 900": [2.4, 0.167, 0.5, 0.14, 1.6], "900 to 950": [1.6, 0.083, 0.1, 0.08, 1.0], "950 to 1000": [0.6, 0.023, 0.0, 0.05, 0.4]}}, "dielectric_response": {"method": "Perturbation theory in r²SCAN+rVV10 by our DFT code, on a shifted 2×2×2 mesh, with the ions' part from the harmonic modes at Γ. One soft mode can dominate that part in a cell, so these are medians over every cell.", "known_error": "These weren't themselves checked against measurements. In 356 oxide cells both constants were a median 2% above those of a method in VASP, whose static constant erred by about 25% against measured oxides. That one was 1.6 to 1.8 times too high for five of nine films with much La or Zr, and only 0.4 to 0.6 of the four highest measured constants, those of Nb₂O₅, SrTa₂O₆, LaLuO₃ and a bismuth borate.", "electronic_dielectric_constant": 4.35, "static_dielectric_constant": 22.7, "mean_born_charges_e": {"La": 4.47, "O": -2.49, "Ta": 5.97}}, "run_times": ["r²SCAN+rVV10 relaxation, perturbation theory with a field and Allen–Feldman sums in our DFT code, 6 runs (104 atoms): 493 to 758 s each on 16 vCPUs (AMD EPYC)."]}